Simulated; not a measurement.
{"step": "HCOOH* → HCOO* + H*", "face": "Rh(211)", "about": "Part of a network of reactions for the thermal atomic layer deposition of Rh on itself. The slab was cut from the crystal at rev-vdW-DF2's lattice (a = 3.811 Å), and is 8.4 Å thick, with its lowest 50% of atoms held. It has (111) terraces three atoms wide, between (100) steps. In rev-vdW-DF2's tests of this slab with Cl, CO and an adatom, a finer k-mesh than the energies' moved an energy of adsorption by up to 0.02 eV (1.3%), a wider cell (where the site was the same) by 0.006 eV (0.4%), and more held layers by 0.03 eV (1.7%), where the percentages are of those energies' mean size. The clean slab has no moment in rev-vdW-DF2, but r²SCAN+rVV10 has a magnetic state that is 2 meV an atom lower, which isn't used.", "method": "Plane-wave PAW DFT in our DFT code. rev-vdW-DF2 made the structures and vibrations, from starts that learned potentials proposed, and r²SCAN+rVV10, optB88-vdW and RPBE are single points on those structures. optB88-vdW is close kin to rev-vdW-DF2, so their agreement shows little, and RPBE has no dispersion, so it binds large fragments too weakly. A star marks what is adsorbed. Each fragment is alone in its cell on a clean face, where a film that grows is crowded and rough. Energies are electronic, with no zero-point energy unless they say so. The slab is Rh72, with its lowest 36 atoms held, in a cell of 1.07 nm² by 25 Å, with a dipole correction. Its k-mesh is 2×2 shifted for structures and 3×3 for energies, which are extrapolated from a Gaussian smearing of 0.2 eV. Each energy had a search for lower electronic states. rev-vdW-DF2's also tested for a magnet, and the other methods have spin only where it found one. Wavenumbers are with the slab held still, so by the reduced mass the stretch of a bond to one of its atoms is too low, by up to about half where that atom is much the lighter. Reactants and products are each at their lowest found, and apart, from runs that aren't among those timed here. Free molecules and solids were relaxed in rev-vdW-DF2 too, in cells and meshes of their own, and each method has one cutoff for them and the slab. Atoms count as bonded within 1.22 times the sum of their covalent radii plus 0.1 Å, and hollows of different stacking aren't told apart.", "search": "The learned potential PET-MAD began 18 scans and 40 guesses with the bonds half made, and refined the lowest, which it also tried at 24 other places. Another learned potential climbed from 32 copies of the lowest tops. DFT tried 4 of the lowest paths, and a lower one may exist. Moves between sites and conformers are taken to be faster than the step. One calculator jumped between all these structures, which is the likely cause of any warning on its trajectory's energy.", "known_errors": ["Against 15 barriers of small molecules on Ru, Rh, Ir and NiAl, derived from measurements (three are those of functionals that match molecular beams, one of them RPBE), the mean absolute error was 0.41 eV (46% of the mean size) in rev-vdW-DF2, 0.50 (55%) in r²SCAN+rVV10, 0.35 (39%) in optB88-vdW and 0.16 (18%) in RPBE. On average rev-vdW-DF2 put the 7 from the gas 0.56 eV (77%) too low, the 5 splittings on the surface 0.29 eV (31%) too low and the 3 recombinations 0.28 eV (22%) too high. In rev-vdW-DF2, 29 differences between them of over 0.2 eV (0.87 on average) were 58% off, and 86% had the right sign. So rev-vdW-DF2 missed our pass mark (0.2 eV and 25%, with differences under 50% off and 85% right in sign). RPBE met it. Trends between faces are barely tested. No measured case had a halogen, a precursor or a large ligand, or was on Mo or a silicide.", "A random 162 steps were searched again on PET-MAD alone, about three times as hard and from another seed. In rev-vdW-DF2 its top was over 0.1 eV lower (about 14% of a typical barrier) in 24, and that much higher in 11. Only 10 of the lower ones were converged saddles that lead to the products, and those were at most 0.5 eV lower.", "As a test of the program alone, VASP made r²SCAN+rVV10 single points on the same structures for 1099 steps of smaller fragments without spin. Its barriers differed from our DFT code's by a mean 0.004 eV (0.6% of their mean size), and by at most 0.03."], "outcome": "The top is a saddle that was converged on DFT's forces, with a negative curvature along its mode. DFT relaxations from its two sides gave the structures before and after it. Those could stop at 0.05 eV/Å, so either may be a shelf and no true minimum.", "top_above_the_reactants_eV": {"rev-vdW-DF2": 0.37, "r²SCAN+rVV10": 0.32, "optB88-vdW": 0.38, "RPBE": 0.57, "range": "0.25 eV, 61% of their mean size (0.06 eV without RPBE)"}, "top_above_the_free_molecule_eV": {"rev-vdW-DF2": -0.63, "r²SCAN+rVV10": -0.87, "optB88-vdW": -0.65, "RPBE": 0.19, "range": "1.06 eV, 181% of their mean size (0.24 eV without RPBE)", "signs": "differ, but only by RPBE's"}, "reaction_energy_eV": {"rev-vdW-DF2": -0.83, "r²SCAN+rVV10": -0.97, "optB88-vdW": -0.83, "RPBE": -0.75, "range": "0.22 eV, 26% of their mean size (0.14 eV without RPBE)", "signs": "agree"}, "rates": {"about": "By transition-state theory, at kT/h over the highest in free energy of the top and the two sides, with no tunnelling, diffusion or count of equivalent paths. Where two fragments meet, a constant is per site, and is to be multiplied by both coverages. The adsorbate's atoms vibrate harmonically on a rigid slab, with imaginary modes and those under 50 cm⁻¹ raised to that, which understates the entropy of what is loosely bound.", "°C": [200, 300, 400], "forward": {"rev-vdW-DF2_zero_point_change_to_the_top_eV": -0.2, "rev-vdW-DF2_prefactor_over_the_top_at_300_°C_per_s": "2.4e+12", "log10_rate_constant_per_s": {"rev-vdW-DF2": [10.5, 10.9, 11.2], "r²SCAN+rVV10": [11.0, 11.3, 11.5], "optB88-vdW": [10.4, 10.8, 11.1], "RPBE": [8.4, 9.1, 9.7], "range": [2.6, 2.2, 1.8], "range_without_RPBE": [0.6, 0.5, 0.4]}}, "backward": {"rev-vdW-DF2_zero_point_change_to_the_top_eV": -0.09, "rev-vdW-DF2_prefactor_over_the_top_at_300_°C_per_s": "1.1e+13", "log10_rate_constant_per_s": {"rev-vdW-DF2": [1.1, 3.2, 4.7], "r²SCAN+rVV10": [0.1, 2.4, 4.1], "optB88-vdW": [0.9, 3.1, 4.6], "RPBE": [-0.2, 2.2, 3.8], "range": [1.3, 1.0, 0.9], "range_without_RPBE": [1.0, 0.8, 0.6]}}, "from_the_gas": {"about": "Of an ideal gas that is trapped at every collision, and then either leaves or takes this step, on 15 sites a nm².", "collisions_per_site_and_s_at_10_Pa": [12000.0, 11000.0, 10000.0], "log10_chance_per_collision": {"rev-vdW-DF2": [0.0, 0.0, 0.0], "r²SCAN+rVV10": [0.0, 0.0, 0.0], "optB88-vdW": [0.0, 0.0, 0.0], "RPBE": [-4.2, -4.0, -3.9], "range": [4.2, 4.0, 3.9], "range_without_RPBE": [0.0, 0.0, 0.0]}}}, "in_rev-vdW-DF2": {"apart": {"HCOOH*": "O to 1 Rh", "H*": "H to 2 Rh", "HCOO*": "O to 1 Rh (×2)"}, "along_the_path": {"before": {"eV_against_the_top_on_the_structures_mesh": -0.38, "parting_O4–H5_Å": 1.02, "bonded": "O to 1 Rh"}, "top": {"eV_against_the_top_on_the_structures_mesh": 0.0, "parting_O4–H5_Å": 1.4, "bonded": "O to 2 Rh; H to 1 Rh"}, "after": {"eV_against_the_top_on_the_structures_mesh": -0.38, "parting_O4–H5_Å": 2.89, "bonded": "O to 2 Rh; H to 3 Rh"}}, "at_the_top": {"bonds_to_the_slab_Å": {"O1–Rh(s)": [2.16, 2.29], "H5–Rh(s)": [1.76]}, "own_bonds_Å": {"O1–C2": 1.29, "C2–H3": 1.11, "C2–O4": 1.25}, "bader_charge_e": -0.3, "bader_charges_e": {"O1": -1.1, "C2": 1.56, "H3": 0.09, "O4": -1.08, "H5": 0.24}, "work_function_eV": {"clean": 5.15, "with_it": 4.89}, "d_band_centre_of_the_bonded_atoms_when_clean_eV": -1.69, "largest_move_of_a_slab_atom_Å": 0.07, "wavenumbers_cm-1": "788i 66 81 128 226 289 327 553 684 845 963 1253 1313 1544 2944", "structure_Å": "O1 0.00 0.00 1.71; C2 0.77 0.90 2.21; H3 0.39 1.41 3.12; O4 1.90 1.23 1.78; H5 2.07 0.86 0.45; Rh(s) 0.69 -1.17 0.03; Rh(s) -1.43 0.59 0.02; Rh(s) 2.10 0.60 -1.30"}}, "notes": ["No barrier was sought between the gas and its adsorbed state."], "run_times": ["a search for a fragment's poses with the learned potential PET-MAD (77 atoms): 394 s on 16 vCPUs (AMD EPYC).", "a search for a step's saddles with the learned potential PET-MAD (77 atoms): 647 s on 16 vCPUs (Intel Xeon).", "rev-vdW-DF2 search for a saddle and its ends in our DFT code, with the learned potential PET-MAD choosing the steps, 2 runs (77 atoms): 553 to 758 s each on 16 vCPUs (AMD EPYC, Intel Xeon).", "rev-vdW-DF2 relaxation of a slab in our DFT code (72 atoms): 34 s on 16 vCPUs (AMD EPYC).", "rev-vdW-DF2 single point on a slab in our DFT code, with a search for lower electronic states, 3 runs (72 to 77 atoms): 25 to 777 s each on 16 vCPUs (AMD EPYC, Intel Xeon).", "r²SCAN+rVV10 single point on a slab in our DFT code, with a search for lower electronic states, 2 runs (72 to 77 atoms): 122 to 212 s each on 16 vCPUs (AMD EPYC).", "optB88-vdW single point on a slab in our DFT code, with a search for lower electronic states, 2 runs (72 to 77 atoms): 38 to 52 s each on 16 vCPUs (AMD EPYC).", "RPBE single point on a slab in our DFT code, with a search for lower electronic states, 2 runs (72 to 77 atoms): 29 to 63 s each on 16 vCPUs (AMD EPYC, Intel Xeon).", "searches for saddles and their ends with a learned potential, and not DFT (77 atoms): 30 s on one shared H100.", "rev-vdW-DF2 force constants of an adsorbate by finite differences in our DFT code (77 atoms): 549 s on 16 vCPUs (AMD EPYC)."]}